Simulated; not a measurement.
{"formula": "MnPtTiO6", "space_group": "P-31c", "property": "Bader charges", "method": {"name": "r²SCAN+U (U = 1.7 eV on Mn and 1.4 eV on Ti), with Bader's analysis of the density", "program": "our DFT code", "known_error": "In our tests on over 100 crystals, our DFT code's and VASP's mean charges of an element differed by 0.01 e in the median, and by about 0.3 e at most, in perchlorates, where our DFT code's match a calculation with all the electrons."}, "notes": ["A Bader charge is not an oxidation state: in a salt it's usually smaller, and in an alloy it also counts how the atoms share the space.", "Our own script averages the atoms' charges, and gives any maximum of the density on a bond between two like atoms of a non-metal or metalloid to those atoms.", "The values leave out spin–orbit coupling.", "The remaining notes are on the crystal's structure and ground state.", "In our tests on oxides, the gap in r²SCAN with a U missed measured ones by 0.5 eV on average, and was about as often too wide as too narrow.", "r²SCAN+U can choose the wrong magnetic order, or give one to a crystal that really has none."], "values": {"mean_charges_e": {"Mn": 2.06, "Pt": 1.64, "Ti": 2.36, "O": -1.01}, "mean_basin_volumes_Å3": {"Mn": 6.9, "Pt": 12.1, "Ti": 6.6, "O": 10.6}}, "structure": {"cell": {"a": 4.892, "c": 8.624}, "sites": [["Mn", "2b", 0, 0, 0], ["Pt", "2c", "1/3", "2/3", 0.25], ["Ti", "2d", "2/3", "1/3", 0.25], ["O", "12i", 0.0103, 0.3318, 0.6227]], "relaxed_in": "r²SCAN+U (U = 1.7 eV on Mn and 1.4 eV on Ti)", "starting_structure": "a calculated one from the Alexandria database"}, "ground_state": {"method": "r²SCAN+U", "program": "our DFT code", "energy_above_hull_meV_per_atom": 102, "magnetic_order": "antiferromagnetic"}, "run_times": {"this_property": ["Our DFT code, r²SCAN+U single point with Bader charges (18 atoms, 320 k-points, spin-polarised): 45 s on 16 vCPUs (Intel Xeon)."]}}